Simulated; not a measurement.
{"material": "amorphous Hf₆₀Sr₃₃Ti₇ oxide", "nominal_atomic_percent": {"Hf": 22.47, "O": 62.55, "Sr": 12.36, "Ti": 2.62}, "how_its_cells_were_made": "The learned potential PET-MAD-S 1.6 cooled 6 melts of about 100 atoms (starting temperature 4400 to 4500 K) at 97 to 300 K/ps, with its pressure corrected to DFT's, to 45% of their starting temperature, and then to 300 K in a few ps. VASP, in r²SCAN+rVV10 without spin, then relaxed each glass's atoms and volume at 0 K. Springs kept the hot anions from pairing. So fast a quench leaves more disorder than a real glass has, and the composition may really crystallise or unmix.", "cell": "Number 1 of 6. One cell's values scatter about the glass's.", "atoms_in_the_cell": {"Hf": 22, "O": 62, "Sr": 12, "Ti": 3}, "structure": {"method": "A learned potential's quench, last relaxed in r²SCAN+rVV10 by our DFT code.", "cubic_cell_side_angstrom": 11.273, "positions_angstrom": {"Hf": [[0.95, 0.58, 2.51], [6.2, 5.91, 6.65], [1.03, 0.91, 7.99], [2.49, 1.16, 10.92], [0.86, 8.88, 8.09], [6.72, 8.54, 0.72], [6.11, 7.87, 4.05], [1.39, 3.97, 8.3], [0.49, 8.24, 2.9], [1.03, 4.37, 2.39], [9.35, 0.77, 8.11], [9.32, 4.03, 8.11], [6.4, 11.15, 3.39], [3.94, 10.09, 1.59], [7.57, 0.28, 0.28], [4.52, 10.75, 9.13], [7.43, 5.59, 10.25], [10.99, 6.4, 10.74], [6.3, 10.73, 6.55], [3.37, 7.05, 1.99], [3.79, 4.05, 10.97], [4.0, 8.31, 7.12]], "O": [[7.34, 6.6, 5.09], [5.45, 4.21, 6.07], [4.79, 6.54, 3.18], [11.03, 5.06, 8.97], [10.32, 7.77, 4.1], [10.56, 0.7, 6.48], [5.59, 4.68, 10.31], [2.79, 3.48, 3.66], [8.16, 10.62, 7.32], [7.32, 7.83, 2.43], [8.01, 0.28, 2.38], [10.96, 7.57, 1.16], [3.01, 5.75, 0.61], [1.98, 2.33, 6.99], [8.52, 3.91, 9.97], [7.03, 9.67, 4.84], [2.92, 0.66, 1.82], [4.18, 2.17, 10.45], [7.54, 5.29, 0.97], [0.0, 4.79, 0.73], [1.76, 6.36, 3.03], [4.86, 3.73, 1.62], [10.44, 8.39, 7.26], [3.69, 10.7, 11.0], [7.17, 2.28, 0.52], [0.23, 2.38, 2.69], [3.28, 9.08, 8.84], [8.14, 2.33, 7.67], [6.47, 0.93, 5.17], [9.16, 6.79, 10.28], [1.77, 8.86, 4.46], [11.03, 4.78, 3.73], [1.37, 4.77, 6.51], [4.97, 1.41, 3.16], [0.69, 7.91, 9.85], [4.16, 10.11, 5.95], [4.88, 6.66, 7.94], [2.01, 0.53, 4.35], [11.13, 10.2, 2.74], [10.7, 2.48, 8.29], [8.25, 9.58, 11.24], [4.9, 7.31, 5.59], [1.52, 10.47, 6.83], [11.08, 10.69, 8.88], [4.9, 9.58, 3.35], [0.66, 0.57, 0.5], [6.54, 7.46, 10.33], [2.84, 4.78, 9.34], [7.66, 5.56, 8.06], [2.42, 3.0, 0.99], [1.34, 2.34, 9.71], [6.01, 10.45, 1.29], [9.04, 0.77, 10.19], [6.24, 0.04, 10.07], [2.34, 8.87, 1.84], [2.09, 7.68, 6.94], [2.68, 0.36, 8.98], [9.52, 4.32, 6.17], [4.65, 8.24, 0.83], [5.73, 9.36, 7.96], [7.62, 3.71, 3.08], [5.21, 0.79, 7.65]], "Sr": [[9.69, 9.86, 5.25], [8.93, 5.95, 2.98], [7.59, 3.05, 5.31], [8.18, 8.58, 8.8], [6.35, 2.43, 9.33], [4.1, 2.01, 5.75], [3.95, 7.07, 10.02], [10.71, 9.83, 11.25], [3.14, 5.6, 5.11], [10.92, 6.35, 5.94], [10.47, 2.61, 11.09], [0.16, 2.85, 5.27]], "Ti": [[3.71, 2.5, 2.42], [6.78, 3.73, 1.56], [2.42, 10.28, 5.25]]}}, "density": {"method": "The volume that VASP's r²SCAN+rVV10 gave after the learned potential's quench.", "known_error": "It was 4% from the measured density (root mean square) in 45 oxide glasses and dense films.", "g_per_cm3": 7.09}, "thermal_conductivity": {"method": "Calculated by the harmonic theory of Allen and Feldman, in r²SCAN+rVV10 without spin, by our plane-wave PAW DFT code. That relaxed the cell's atoms again at its volume, to 0.003 eV/Å, and found its force constants by perturbation theory, at 500 eV and Γ. They were interpolated to 4×4×4 wavevectors, with the long-ranged forces of the Born charges. A mode's diffusivity sums its couplings to the others by the heat flux, and we gave that sum's delta function a Gaussian's standard deviation of 0.98 meV, which is four spacings of the lower half of the modes. The modes have Bose–Einstein statistics, and the structure is frozen at every temperature. Anharmonicity, the long free paths of sound waves, any electrons' heat and a film's interfaces are left out.", "known_error": "It usually reads low, and it failed its check on films. For about 55 bulk oxide glasses at room temperature, it gave a median 0.8 of the measured value, and 0.65 to 1.1 for eight in ten. About a quarter of those were measured as diffusivities, which we multiplied by our own heat capacities. For 19 oxide and nitride films the median was 0.8 too, but that range was 0.5 to 1.6, and it predicted the changes between one laboratory's films no better than assuming none. In–Zn and In–Ga–Zn oxides read 0.45 to 0.75, and no oxide of Hf or Zr could be checked. Other temperatures are nearly unchecked, and the cold values can be much lower still, as Si₃N₄'s was at 100 K.", "at_300_k_w_per_m_k": 0.693, "along_x_y_and_z_at_300_k_w_per_m_k": [0.615, 0.721, 0.743], "by_temperature_w_per_m_k": {"100 K": 0.378, "150 K": 0.499, "200 K": 0.586, "250 K": 0.648, "300 K": 0.693, "400 K": 0.749, "500 K": 0.78, "600 K": 0.798}}, "dielectric_response": {"method": "Perturbation theory in r²SCAN+rVV10 by our DFT code, on a shifted 2×2×2 mesh, with the ions' part from the harmonic modes at Γ. One soft mode can dominate that part in a cell.", "known_error": "These weren't themselves checked against measurements. In 356 oxide cells both constants were a median 2% above those of a method in VASP, whose static constant erred by about 25% against measured oxides. That one was 1.6 to 1.8 times too high for five of nine films with much La or Zr, and only 0.4 to 0.6 of the four highest measured constants, those of Nb₂O₅, SrTa₂O₆, LaLuO₃ and a bismuth borate.", "electronic_dielectric_constant": 3.78, "static_dielectric_constant": 15.5, "mean_born_charges_e": {"Hf": 4.68, "O": -2.35, "Sr": 2.6, "Ti": 3.93}}, "notes_on_the_results": {"remarks": ["1 of the 6 melts showed Bragg peaks at first, and ended amorphous only when cooled again, faster."]}, "run_times": ["r²SCAN+rVV10 relaxation, perturbation theory with a field and Allen–Feldman sums in our DFT code (99 atoms): 947 s on 16 vCPUs (AMD EPYC)."]}